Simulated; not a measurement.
{"reaction": "Ru(PF3)3 → Ru(PF3)2 + PF3", "what": "Loss of PF3 from tris(trifluorophosphine)ruthenium as a neutral molecule, in the gas", "ligands": {"PF3": "trifluorophosphine"}, "about": "Each species is calculated as one uncharged molecule in vacuum, in its lowest form found, whatever its form in a real solid, liquid or vapour. Molecules are chosen to fill series, and some have never been made.", "series": ["Loss of PF3 from M(PF3)3 as a neutral molecule, in the gas", "Loss of PF3 from Ru(PF3)ₙ as a neutral molecule, in the gas"], "method": {"program": "The DFT code, in Gaussian basis sets, with all electrons and scalar relativity (X2C).", "structures": "Shapes, conformers and spins were searched with the learned potential OrbMol-v2. The lowest few of each spin were then relaxed in PBE0-D3(BJ), which also gave the harmonic vibrations. That used x2c-TZVPPall on C and H, and the energies' basis on other atoms.", "energies": "Single points on those structures, each with a search for lower electronic states, in x2c-TZVPPall (quadruple zeta from K on) with added diffuse functions, and with no counterpoise correction. Open shells are unrestricted, and so is a singlet where that lowers it. Each species has the spin that is lowest in ωB97M-V, which is the main method. ωB97M(2) is a double hybrid. Its second-order term can fail badly for a partly filled d shell, above all in the first row.", "CCSD(T)": "On restricted Hartree–Fock orbitals, in x2c-TZVPPall, plus MP2's change on going to x2c-QZVPPall with added diffuse functions. Hf to Hg instead have cc-pwCVTZ-PP and cc-pwCVQZ-PP, with core potentials. The valence is correlated, with any shells just under it, and the rest is frozen. It isn't extrapolated to a complete basis.", "thermal_terms": "An ideal gas at 1 bar, of rigid rotors with PBE0-D3(BJ)'s unscaled harmonic vibrations. The entropy of modes under about 100 cm⁻¹ is damped by Grimme's formula. Only one conformer counts, so entropies and free energies of floppy molecules are rough. All the methods share these terms, and the spin–orbit shift.", "charges_and_bond_orders": "Intrinsic charges and spin populations come from the DFT code's own form of intrinsic atomic orbitals, and bond orders are Wiberg–Mayer indices in similar orbitals.", "spin_orbit_coupling": "Its shift is that of self-consistent two-component PBE0, in a triple-zeta basis with spin–orbit core potentials on heavy atoms. A light degenerate radical has its first-order lowering instead, and a free F, Cl or Br atom has its hydride's shift plus that lowering (an atom's from the DFT code's built-in PBE atom)."}, "check_against_measurements": "On 25 measured binding enthalpies of neutral ligands (mostly CO on transition metals, and amines and ethers on group 13), ωB97M-V is off by a mean of 13 kJ/mol (12%), and misses the marks that were set beforehand. Its changes between like molecules are 52% off, and 23 of the 27 clear ones have the right sign. The other methods' mean errors are PBE0-D3(BJ) 14% (a miss), r²SCAN-D4 17% (a miss), ωB97M(2) 27% (a miss), CCSD(T) 9.9% on 18. CCSD(T)'s leaves out 2 cases with a free Cu atom or opposed spins, withheld by a rule made after this check showed that such values can be far off.", "check_of_the_search": "Of 139 random reactions that were searched again, with 2.5 times the effort and other random starts, 0 of 263 species and 2 of 32 saddles came out over 4 kJ/mol lower. The largest fall in a barrier was 41 kJ/mol (13%). The reaction enthalpies moved by a mean of 0.1 kJ/mol (0.04%). That leaves out 1 whose repeat hadn't ended.", "doubts": ["Some of these results are doubtful; see the notes after them."], "products_less_reactants": {"enthalpy_at_298_K_kJ_per_mol": {"ωB97M-V": 152.7, "PBE0-D3(BJ)": 168.7, "r²SCAN-D4": 175.2, "ωB97M(2)": 163.6, "CCSD(T)": 153.7}, "agreement": "The 5 values agree on its sign. They span 23 kJ/mol, or 15% of ωB97M-V's.", "its_parts_kJ_per_mol": {"ωB97M-V electronic energy": 158.5, "spin–orbit shift": 0.2, "PBE0-D3(BJ) zero-point energy": -5.0, "heating to 298 K": -1.1}, "PBE0-D3(BJ)_entropy_at_298_K_J_per_mol_K": 166, "ωB97M-V_Gibbs_energy_at_1_bar_kJ_per_mol": {"298 K": 103, "500 K": 67, "700 K": 32}, "D3(BJ)_dispersion's_part_of_PBE0's_value_kJ_per_mol": 15.7}, "the_broken_bond_in_PBE0-D3(BJ)": {"ligand": "PF3", "distances_Å": {"Ru–P": 2.191}, "bond_order": 0.85, "relaxed_force_constant_N_per_m": 193, "ligand's_intrinsic_charge_e": 0.05, "ligand's_Bader_charge_e": -0.04, "electronic_energy_to_part_the_unrelaxed_fragments_kJ_per_mol": 194, "their_relaxation_afterwards_kJ_per_mol": {"the rest": -19, "the ligand": -1}}, "ceilings_on_the_rate": {"method": "A rough ceiling, as no path was searched: the equilibrium constant, times the rate at which the two products would rejoin if every collision of hard spheres 5 Å across did so, and at most kT/h. A barrier to rejoining, a change of spin or the need to line up makes the real rate lower, perhaps by powers of ten. It's the forward rate alone, in the high-pressure limit, so a small molecule at a reactor's pressure can be far slower, and a surface far faster. The rates aren't checked against measurements, and an error of 10 kJ/mol changes one 8-fold at 300 °C. The methods share their entropies, whose error can be tenfold too, and isn't in the spread.", "200 °C": {"log10_of_the_rate_per_s": {"ωB97M-V": 1.7, "PBE0-D3(BJ)": -0.1, "r²SCAN-D4": -0.8, "ωB97M(2)": 0.5, "CCSD(T)": 1.6}, "spread_across_methods_in_powers_of_ten": 2.5, "in_ωB97M-V": {"set_by": "the products' parting", "ΔH_kJ_per_mol": 150, "log10_of_the_prefactor_of_exp(−ΔH/RT)_per_s": 18.3}}, "300 °C": {"log10_of_the_rate_per_s": {"ωB97M-V": 4.7, "PBE0-D3(BJ)": 3.2, "r²SCAN-D4": 2.6, "ωB97M(2)": 3.7, "CCSD(T)": 4.6}, "spread_across_methods_in_powers_of_ten": 2.1, "in_ωB97M-V": {"set_by": "the products' parting", "ΔH_kJ_per_mol": 149, "log10_of_the_prefactor_of_exp(−ΔH/RT)_per_s": 18.2}}, "400 °C": {"log10_of_the_rate_per_s": {"ωB97M-V": 6.8, "PBE0-D3(BJ)": 5.5, "r²SCAN-D4": 5.0, "ωB97M(2)": 5.9, "CCSD(T)": 6.7}, "spread_across_methods_in_powers_of_ten": 1.7, "in_ωB97M-V": {"set_by": "the products' parting", "ΔH_kJ_per_mol": 147, "log10_of_the_prefactor_of_exp(−ΔH/RT)_per_s": 18.2}}}, "species": [{"species": "Ru(PF3)3", "name": "tris(trifluorophosphine)ruthenium", "formula": "F9P3Ru", "spin": "singlet", "spins_tried": ["singlet", "triplet"], "electronic_energies_of_other_low_spins_over_this_one_kJ_per_mol": {"triplet": {"ωB97M-V": 7.4, "PBE0-D3(BJ)": 3.0, "r²SCAN-D4": 3.6, "ωB97M(2)": 22.5}}, "starts_relaxed": {"by the learned potential": 34, "by DFT, until clearly higher": 8}, "in_PBE0-D3(BJ)": {"bonds_to_the_centre": [{"ligand": "PF3", "count": 1, "distances_Å": {"Ru–P": 2.097}, "bond_order": 1.19, "relaxed_force_constant_N_per_m": 338, "ligand's_intrinsic_charge_e": 0.24}, {"ligand": "PF3", "count": 2, "distances_Å": {"Ru–P": 2.191}, "bond_order": 0.85, "relaxed_force_constant_N_per_m": 193, "ligand's_intrinsic_charge_e": 0.05}], "angles_degrees": {"P–Ru–P": [91, 136]}, "centre's_charge_e": {"intrinsic": -0.34, "Bader": -0.03}, "dipole_moment_D": 2.14, "highest_filled_level_eV": -6.96, "orbital_gap_eV": 3.7, "zero_point_energy_kJ_per_mol": 84.7, "entropy_at_298_K_J_per_mol_K": 530, "strongest_harmonic_infrared_bands_[cm⁻¹,km/mol]": [[848, 913], [876, 324], [882, 326], [905, 494], [956, 274]], "atoms_Å": "Ru 0.000 0.000 0.000; F 2.497 0.628 1.817; P 1.110 1.162 1.347; F 0.500 1.452 2.752; F 1.547 2.612 1.002; F -1.467 2.857 0.221; P -1.733 1.318 0.247; F -2.797 1.357 1.401; F -2.735 1.234 -0.955; F 1.292 -0.429 -2.839; P 1.712 -0.105 -1.364; F 2.493 1.221 -1.630; F 2.978 -1.030 -1.302"}}, {"species": "Ru(PF3)2", "name": "bis(trifluorophosphine)ruthenium", "formula": "F6P2Ru", "spin": "singlet", "spins_tried": ["singlet", "triplet"], "electronic_energies_of_other_low_spins_over_this_one_kJ_per_mol": {"triplet": {"ωB97M-V": 2.0, "PBE0-D3(BJ)": 0.4, "r²SCAN-D4": 4.8, "ωB97M(2)": 27.0}}, "starts_relaxed": {"by the learned potential": 22, "by DFT, until clearly higher": 4}, "in_PBE0-D3(BJ)": {"bonds_to_the_centre": [{"ligand": "PF3", "count": 2, "distances_Å": {"Ru–P": 2.072}, "bond_order": 1.29, "relaxed_force_constant_N_per_m": 359, "ligand's_intrinsic_charge_e": 0.22}], "angles_degrees": {"P–Ru–P": [88]}, "centre's_charge_e": {"intrinsic": -0.43, "Bader": -0.12}, "dipole_moment_D": 3.97, "highest_filled_level_eV": -5.8, "orbital_gap_eV": 3.18, "zero_point_energy_kJ_per_mol": 57.1, "entropy_at_298_K_J_per_mol_K": 422, "strongest_harmonic_infrared_bands_[cm⁻¹,km/mol]": [[545, 126], [567, 28], [860, 774], [877, 228], [948, 411]], "atoms_Å": "Ru 0.000 0.000 0.000; F -1.776 1.895 1.863; P -1.729 0.620 0.960; F -2.521 -0.304 1.941; F -2.919 0.988 0.005; F 1.086 0.961 2.849; P 0.884 -0.232 1.860; F 2.371 -0.736 1.825; F 0.344 -1.239 2.926"}}, {"species": "PF3", "name": "phosphorus trifluoride", "formula": "F3P", "smiles": "FP(F)F", "spin": "singlet"}], "notes_on_the_results": {"doubts": ["In ωB97M-V the triplet of Ru(PF3)3 is only 7 kJ/mol higher, which is too little to be sure of its spin.", "In ωB97M-V the triplet of Ru(PF3)2 is only 2 kJ/mol higher, which is too little to be sure of its spin."]}, "run_times": ["search over shapes, conformers and spins, with the learned potential OrbMol-v2, 3 runs (4 to 13 atoms): 13 to 61 s each on 4 vCPUs (AMD EPYC).", "PBE0-D3(BJ) relaxations and vibrations, in the DFT code, 2 runs (9 to 13 atoms): 1,466 to 4,365 s each on 8 vCPUs (AMD EPYC).", "single points in four functionals, with PBE0's charges and bond orders, in the DFT code, 4 runs (9 to 13 atoms): 141 to 292 s each on 8 vCPUs (AMD EPYC).", "PBE0-D3(BJ) relaxations and vibrations, in the DFT code (4 atoms): 23 s on 4 vCPUs (AMD EPYC).", "single points in four functionals, with PBE0's charges and bond orders, in the DFT code (4 atoms): 13 s on 4 vCPUs (AMD EPYC).", "PBE0 single points without and with spin–orbit coupling, in the DFT code (13 atoms): 22 s on 8 vCPUs (AMD EPYC).", "CCSD(T) in a triple-zeta basis, and MP2 in a quadruple-zeta one, in the DFT code (13 atoms): 36 s on one H200.", "PBE0 single points without and with spin–orbit coupling, in the DFT code, 2 runs (4 to 9 atoms): 4 to 37 s each on 4 vCPUs (AMD EPYC).", "CCSD(T) in a triple-zeta basis, and MP2 in a quadruple-zeta one, in the DFT code (9 atoms): 207 s on 16 vCPUs (AMD EPYC).", "CCSD(T) in a triple-zeta basis, and MP2 in a quadruple-zeta one, in the DFT code (4 atoms): 8 s on 4 vCPUs (AMD EPYC).", "PBE0-D3(BJ) single points of the two unrelaxed fragments, in the DFT code (9 atoms): 48 s on 8 vCPUs (AMD EPYC)."]}